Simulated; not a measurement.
{"formula": "La6Sn2SbSe3", "space_group": "C2/m", "property": "plasma frequency and Fermi velocity", "method": {"name": "r²SCAN+rVV10", "program": "The DFT code and BoltzTraP2 26.3.1", "known_error": "In our tests on 28 metals, its plasma frequencies missed the measured ones by 13% in the median and were mostly too high, most of all in the magnets Fe and FeSn, at 1.7 and 2.6 times the measured."}, "notes": ["BoltzTraP2 interpolated the bands from 176 irreducible k-points. The sums over the Fermi surface are at 300 K, without spin–orbit coupling. The plasma frequency is Drude's, unscreened. All electrons are taken to have one mean free path λ, which isn't calculated. Correlations that make electrons heavier are left out."], "values": {"plasma_frequency_eV": 2.51, "rms_fermi_velocity_1e5_m_per_s": 5.55, "resistivity_times_mean_free_path_1e-16_ohm_m2": 44.3, "lowest_plasma_frequency_eV": 2.16, "highest_plasma_frequency_eV": 2.73, "resistivity_times_mean_free_path_along_best_axis_1e-16_ohm_m2": 37.7, "resistivity_times_mean_free_path_along_worst_axis_1e-16_ohm_m2": 59.8}, "structure": {"cell": {"a": 19.483, "b": 4.5, "c": 8.933, "beta": 102.53}, "sites": [["La", "4i", 0.1656, 0, 0.5863], ["La", "4i", 0.1687, 0, 0.0814], ["La", "4i", 0.4997, 0, 0.255], ["Sn", "4i", 0.3338, 0, 0.668], ["Sb", "2a", 0, 0, 0], ["Se", "2c", 0, 0, 0.5], ["Se", "4i", 0.3343, 0, 0.1664]], "relaxed_in": "r²SCAN+rVV10", "starting_structure": "a calculated one from the Alexandria database"}, "ground_state": {"method": "r²SCAN+rVV10", "program": "dft", "energy_above_hull_meV_per_atom": 22, "magnetic_order": "none"}, "notes_on_the_results": {"notes": ["The plasma frequency is 2.73 eV along b, 2.62 at 6° from the normal to the ab plane and 2.16 at 6° from a, with a root mean square of 2.51. On their own k-mesh, these sums have 0.25 states per eV and atom at the Fermi level.", "The resistivity times λ is 37.7 × 10⁻¹⁶ Ω m² along b, 40.9 at 8° from the normal to the ab plane and 59.8 at 8° from a, with a harmonic mean of 44.3."]}, "run_times": {"this_property": ["r²SCAN+rVV10 single point with band energies, 3 runs (12 atoms, 135 k-points): from 15 s (bands at 58 k-points) to 52 s (bands at 320 k-points) on 16 vCPUs (AMD EPYC), summing to 91 s.", "BoltzTraP2, band interpolation and Boltzmann transport, 2 runs (12 atoms, 6 bands): 3 s (58 irreducible k-points) and 3 s (176 irreducible k-points) on 4 vCPUs (AMD EPYC).", "Together these used 25 vCPU-minutes."]}}